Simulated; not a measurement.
{"formula": "Ba3CaRu2O9", "space_group": "P6_3/mmc", "property": "magnetic ground state among collinear orders", "method": {"name": "r²SCAN", "program": "dft", "known_error": "On insulators without a U in our tests, it told rightly whether a magnet has a net moment or is an antiferromagnet in 124 of 135, missed measured ordered moments by 0.4 μB on average, and gave an order to 9 of 22 that really have none. Its competing phases and elements may have used any of our builds. Put on one zero, their energies agreed within 0.13 meV per atom in nine of ten, but about one magnetic run in fifty ended in another state."}, "notes": ["The moments are spins alone, and a site's is that within a sphere whose radius is about 0.4 of its atom's shortest bond. That holds only a third to three quarters of a 4d or 5d ion's spin.", "A label such as O2 counts that element's sites, in the structure's order."], "caution": "Some of these results are doubtful; see the notes after them.", "structure": {"cell": {"a": 5.906, "c": 14.592}, "sites": [["Ba", "2b", 0, 0, 0.25], ["Ba", "4f", "1/3", "2/3", 0.0954], ["Ca", "2a", 0, 0, 0], ["Ru", "4f", "1/3", "2/3", 0.6585], ["O", "6h", 0.5155, 0.031, 0.25], ["O", "12k", 0.1779, 0.3558, 0.5896]], "relaxed_in": "r²SCAN", "starting_structure": "a measured one from the Crystallography Open Database"}, "values": {"magnetic_order": "antiferromagnetic", "kind_of_order_is_decided_in_this_method": true, "net_moment_μB_per_formula_unit": 0.0, "site_moments_μB": {"Ru": [1.41, -1.41], "O2": [0.18, -0.18]}, "list_of_orders_from_another_structure_or_filling": [{"order": "spins opposed in all of the Ru–Ru pairs at 2.44 Å and 2/3 at 5.82 Å", "energy_meV_per_magnetic_atom": -92}, {"order": "the ground state's order (spins opposed in all of the Ru–Ru pairs at 2.44 Å and all at 5.82 Å)", "energy_meV_per_magnetic_atom": -89}, {"order": "spins opposed in all of the Ru–Ru pairs at 2.44 Å and 1/3 at 5.82 Å", "energy_meV_per_magnetic_atom": -86}, {"order": "spins opposed in all of the Ru–Ru pairs at 2.44 Å and none at 5.82 Å", "energy_meV_per_magnetic_atom": -70}, {"order": "parallel spins (1.0 μB on Ru)", "energy_meV_per_magnetic_atom": 0}]}, "measured": ["Measurements find no magnetic order, at 1.6 K, by neutron diffraction, on a polycrystal (with the Ru spins paired in nonmagnetic singlet dimers; Senn et al., Journal of Physics: Condensed Matter, 2013)."], "ground_state": {"method": "r²SCAN", "program": "dft", "energy_above_hull_meV_per_atom": 0}, "notes_on_the_results": {"notes": ["By their coarse meshes of k-points, the list's energies can be several meV off.", "The runs in the list of orders had another structure, spin state or filling of the orbitals than the ground state, so their energies don't measure the coupling of its spins.", "Spins are opposed in all of the Ru–Ru pairs at 2.67 Å. The spins form alternating (001) layers, 2.7 to 4.6 Å apart.", "This is the lowest state found from 11 collinear starts. The list's distances and energies, per Ru, are from rougher runs with fewer k-points, on the structure to which parallel spins first relaxed. With the two compared states relaxed and with the full k-points, this state lies 80 meV per Ru below parallel spins. The order that is lowest in the list has no final run to set against this one, so the pattern of the opposed spins is in doubt. The list leaves out further states, from −42 up.", "Parallel spins gain 95 meV per Ru when they are relaxed from the opposed order's symmetrised structure, with the net moment held at 12 μB in the primitive cell, instead of the 8.0 that they had reached freely. That shifts atoms by up to 0.11 Å, and the gain includes any tilts or other moves that come with it. The comparison of the orders is with that state.", "Without a U, the gap in r²SCAN of a compound with moments on an open d shell can be several times too narrow.", "The ground state leaves out spin–orbit coupling, which is strong on Ru, and can change or remove the moments, and with them the order and any gap."]}}